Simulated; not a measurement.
{"formula": "Ba3IrAu", "space_group": "P2_1/m", "property": "electric field gradients and quadrupole couplings", "method": {"name": "r²SCAN", "program": "our DFT code", "known_error": "In our tests on 74 crystals, none a known magnet or with a U, 83 quadrupole couplings lay typically 10% from the measured ones, but small ones can be far off, and in four salts with nearly degenerate d orbitals Fe's Mössbauer splittings were mostly 1.6 to 3 times too large."}, "notes": ["The gradients are for atoms at rest. Vzz is the tensor's principal value of largest size. A coupling is the size of eQVzz/h, for the isotope's tabulated quadrupole moment Q (Stone, IAEA, INDC(NDS)-0833, 2021). A site's number counts its element's sites in the structure's order. The gradients are calculated with harder PAW data than usual, which can change the gradients at elements other than Au by about a tenth.", "Spin–orbit coupling is left out, which can move the gradients at and beside Ir and Au. In our tests it moved some heavy elements' by next to nothing, and Bi's in Bi₂Se₃ by over half.", "The gradient at Ir is less sure than the known error says. In our repeats of gradients over 0.3 × 10²¹ V/m² that passed our other checks, our DFT code's and VASP's sizes differed by over a quarter at 17 of 48 sites of Ni and 12 of 44 of Ir, against 4% of all others.", "The gradients are those of the magnetic state, whose order, uneven filling of the orbitals or slight distortion can give a site a gradient or an asymmetry that the structure's symmetry forbids. Where it makes a site's atoms differ, the largest is given. An NQR line leaves out the hyperfine field of that order, which would split it."], "caution": "Some of these results are doubtful; see the notes after them.", "values": {"sites": {"Ba1": {"Vzz_1e21_V_per_m2": 9.92, "asymmetry": 0.46, "isotope": "137Ba", "quadrupole_coupling_size_MHz": 56.6, "highest_NQR_line_MHz": 29.3}, "Ba2": {"Vzz_1e21_V_per_m2": -7.63, "asymmetry": 0.56, "isotope": "137Ba", "quadrupole_coupling_size_MHz": 43.5, "highest_NQR_line_MHz": 22.9}, "Ba3": {"Vzz_1e21_V_per_m2": -10.7, "asymmetry": 1.0, "isotope": "137Ba", "quadrupole_coupling_size_MHz": 61.2, "highest_NQR_line_MHz": 35.3}}}, "structure": {"cell": {"a": 8.97, "b": 4.623, "c": 9.486, "beta": 110.28}, "sites": [["Ba", "2e", 0.1034, 0.25, 0.2429], ["Ba", "2e", 0.2945, 0.25, 0.9171], ["Ba", "2e", 0.6513, 0.25, 0.409], ["Ir", "2e", 0.0297, 0.25, 0.5404], ["Au", "2e", 0.6239, 0.25, 0.8012]], "relaxed_in": "r²SCAN", "starting_structure": "a calculated one from the Alexandria database"}, "ground_state": {"method": "r²SCAN", "program": "our DFT code", "energy_above_hull_meV_per_atom": 47, "magnetic_order": "ferromagnetic", "kind_of_order_is_decided_in_this_method": false}, "notes_on_the_results": {"notes": ["By Löwdin's projections, Au's d orbitals hold 9.71 electrons, and dxy + dx²−y² − (dxz + dyz)/2 − dz² is 0.00, with z along the axis of Vzz. These counts move charge from anions to cations, so they compare only between sites with like neighbours, and to about 0.03 electron. A positive imbalance makes Vzz more positive, but uneven p orbitals, which aren't counted, often outweigh it.", "At Ba1, Ba2, Ba3 and Ir, a coarser mesh of k-points may change the gradient by up to a quarter, or by 0.04 × 10²¹ V/m² where it is small.", "Where the asymmetry is near 1, Vzz's sign and axis say little.", "The remaining notes are on the crystal's structure and ground state.", "The magnetic order is undecided, since the lowest states are too close to rank with confidence. DFT often gives a metal weak moments that the real one lacks, so this one's may not be real."]}, "run_times": {"this_property": ["Our DFT code, r²SCAN single point with electric field gradients (10 atoms, 1,120 k-points, spin-polarised, 800 eV cutoff): 7.7 min on 32 vCPUs (AMD EPYC).", "Our DFT code, r²SCAN single point with electric field gradients (10 atoms, 504 k-points, spin-polarised, 800 eV cutoff): 5.8 min on 16 vCPUs (AMD EPYC).", "Our DFT code, r²SCAN single point (10 atoms, 270 k-points, spin-polarised): 81 s on 16 vCPUs (AMD EPYC).", "Together these used 6.0 vCPU-hours."]}}